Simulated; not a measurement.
{"formula": "MoFe2", "space_group": "P6_3/mmc", "property": "surface energy and work function", "of": {"face": "(1 0 -1 1)", "terminations": ["2 Fe, with Fe at 0.29 Å beneath it as cut", "Mo, with MoFe at 0.64 Å beneath it as cut"]}, "method": {"name": "r²SCAN on a slab", "program": "dft", "known_error": "In our r²SCAN tests on four faces of Fe and Ni, work functions were 0.25 to 1.0 eV too low, and Fe's mean surface energy matched measurement; other magnets' are untested."}, "notes": ["The slab was started in the crystal's magnetic order, and no other was tried at the face.", "The surface stress is rough: in our test on one face of a metal, it went from 0.8 to 1.9 N/m with the mesh and the thickness.", "The moments are sizes, for each element's outermost atoms, however deep those lie. Each is within a sphere whose radius is about 0.4 of its atom's shortest bond, so a change in that bond at the face changes the value by that alone.", "The cut breaks 44.6 Mo–Fe (2.79 to 2.82 Å), 16.4 Fe–Fe (2.36 to 2.44 Å) and 7.0 Mo–Mo (2.93 Å) bonds per nm², for the two new faces together.", "The slab's two sides differ, so its energy and stress are their means, and any pair of numbers is in the order of the terminations.", "The slab is bare and stoichiometric. A learned potential (PET-OMat) chose its cut and starting positions, from which r²SCAN relaxed it, with its middle held. A reconstruction may have been missed, and no other thickness was tried.", "The remaining notes are on the crystal's structure and ground state.", "r²SCAN puts the magnetic metals Cr, Fe and Co too low in energy beside many of their compounds, so one that has been made can seem unstable, most of all where that element is among its competing phases.", "r²SCAN can give a metal moments that are too large, or that the real one lacks, and can choose the wrong order."], "structure": {"cell": {"a": 4.804, "c": 7.828}, "sites": [["Mo", "4f", "1/3", "2/3", 0.0607], ["Fe", "2a", 0, 0, 0], ["Fe", "6h", 0.8304, 0.6608, 0.25]], "relaxed_in": "r²SCAN", "starting_structure": "a calculated one from the Materials Project", "slab": {"atoms": 36, "thickness_A": 11.0, "surface_cell": {"a": 4.8, "b": 9.18, "gamma": 74.8}}}, "values": {"mean_surface_energy_J_per_m2": 2.83, "work_function_eV": [4.18, 4.26], "mean_tensile_surface_stress_averaged_over_directions_N_per_m": 2.6, "outer_atoms_move_out_from_slab_middle_A": [{"Fe": -0.02}, {"Mo": -0.37}], "moment_within_spheres_of_topmost_atoms_μB": [{"Fe": 2.94}, {"Fe": 3.08}], "their_moment_within_spheres_in_the_crystal_μB": [{"Fe": 2.71}, {"Fe": 2.71}]}, "ground_state": {"method": "r²SCAN", "program": "dft", "energy_above_hull_meV_per_atom": 141, "magnetic_order": "ferromagnetic"}, "notes_on_the_results": {"notes": ["Another cut of this face gives 2.7 J/m²."]}, "run_times": {"this_property": ["The learned potential PET-OMat, first guess at the structure, which DFT may not use (12 atoms): 14 s on 4 vCPUs (AMD EPYC).", "The learned potential PET-OMat, screening and relaxations of candidate slabs, 3 runs (at most 96 atoms): from 83 s (1 face) to 2.6 min (12 faces) on 16 vCPUs, summing to 5.5 min.", "r²SCAN relaxation in a fixed cell (36 atoms, 40 k-points, spin-polarised, cell with vacuum, 6 steps): 1.8 min on 16 vCPUs (AMD EPYC).", "r²SCAN single point, 2 runs (spin-polarised): 82 s (36 atoms, 84 k-points, cell with vacuum) and 3.3 min (24 atoms, 864 k-points) on 16 vCPUs (AMD EPYC).", "r²SCAN single point, 2 runs (12 atoms, spin-polarised): 48 s (1,296 k-points) and 2.2 min (1,344 k-points) on 4 vCPUs (Intel Xeon 6975P-C).", "r²SCAN relaxation in a fixed cell, 5 runs (spin-polarised, cell with vacuum): from 55 s (24 atoms, 64 k-points, 6 steps) to 6.1 min (72 atoms, 24 k-points, 6 steps) on 16 vCPUs (AMD EPYC), summing to 17 min.", "r²SCAN single point, 7 runs (spin-polarised): from 63 s (24 atoms, 144 k-points, cell with vacuum) to 7.1 min (72 atoms, 48 k-points, cell with vacuum) on 16 vCPUs, summing to 22 min.", "Together these used 14 vCPU-hours.", "These runs were for 6 cuts of its faces together."]}}